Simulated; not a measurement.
{"formula": "GdMgFe2O6", "space_group": "P1", "property": "magnetic ground state among collinear orders", "method": {"name": "r²SCAN+U (U = 2.5 eV on Fe)", "program": "dft", "known_error": "On oxides and halides with a U in our tests, it told rightly whether a magnet has a net moment or is an antiferromagnet in 158 of 184, missed measured ordered moments by 0.3 μB on average, and gave an order to 10 of 11 that really have none. Its competing phases and elements may have used any of our builds. Put on one zero, their energies agreed within 0.13 meV per atom in nine of ten, but about one magnetic run in fifty ended in another state."}, "notes": ["The moments are spins alone, and a site's is that within a sphere whose radius is about 0.4 of its atom's shortest bond.", "A label such as Gd2 counts that element's sites, in the structure's order.", "In our tests on oxides, the gap in r²SCAN with a U missed measured ones by 0.5 eV on average, and was about as often too wide as too narrow."], "caution": "Some of these results are doubtful; see the notes after them.", "values": {"magnetic_order": "ferrimagnetic", "kind_of_order_is_decided_in_this_method": false, "net_moment_μB_per_formula_unit": 3.0, "magnetisation_T": 0.33, "site_moments_μB": {"Gd2": 6.84, "Gd1": 6.84, "Fe1": 3.87, "Fe3": -3.85, "Fe2": -3.35, "Fe4": -3.39, "O6": 0.04, "O12": -0.09, "O1": -0.09, "O10": -0.09, "O4": -0.1, "O9": -0.12, "O3": -0.1}, "list_of_orders": [{"order": "Fe opposed to Gd (spins opposed in none of the Fe–Fe pairs at 3.71 Å, none at 3.74 Å, none at 3.79 Å, none of the Gd–Gd pairs at 5.01 Å and all of the Fe–Gd pairs at 3.05 Å)", "energy_meV_per_magnetic_atom": -8.9}, {"order": "spins opposed in none of the Fe–Fe pairs at 3.71 Å, all at 3.74 Å, all at 3.79 Å, all of the Gd–Gd pairs at 5.01 Å and half of the Fe–Gd pairs at 3.05 Å", "energy_meV_per_magnetic_atom": -5.6}, {"order": "spins opposed in none of the Fe–Fe pairs at 3.71 Å, all at 3.74 Å, all at 3.79 Å, none of the Gd–Gd pairs at 5.01 Å and half of the Fe–Gd pairs at 3.05 Å", "energy_meV_per_magnetic_atom": -5.6}, {"order": "parallel spins", "energy_meV_per_magnetic_atom": 0}, {"order": "the ground state's order (spins opposed in half of the Fe–Fe pairs at 3.71 Å, half at 3.74 Å, half at 3.79 Å, none of the Gd–Gd pairs at 5.01 Å and 3/4 of the Fe–Gd pairs at 3.05 Å)", "energy_meV_per_magnetic_atom": 10.6}, {"order": "spins opposed in all of the Fe–Fe pairs at 3.71 Å, all at 3.74 Å, all at 3.79 Å, none of the Gd–Gd pairs at 5.01 Å and half of the Fe–Gd pairs at 3.05 Å", "energy_meV_per_magnetic_atom": 69}]}, "structure": {"cell": {"a": 5.182, "b": 5.518, "c": 7.439, "alpha": 91.27, "beta": 90.02, "gamma": 90.13}, "sites": [["Gd", "1a", 0, 0, 0], ["Gd", "1a", 0.5005, 0.3586, 0.5042], ["Mg", "1a", 0.4602, 0.4975, 0.9951], ["Mg", "1a", 0.9596, 0.8587, 0.5161], ["Fe", "1a", 0.4823, 0.9237, 0.7492], ["Fe", "1a", 0.4866, 0.9157, 0.2543], ["Fe", "1a", 0.9824, 0.4352, 0.7547], ["Fe", "1a", 0.9864, 0.4427, 0.2498], ["O", "1a", 0.0805, 0.4762, 0.4917], ["O", "1a", 0.1795, 0.7304, 0.8034], ["O", "1a", 0.2019, 0.7272, 0.1869], ["O", "1a", 0.2799, 0.2537, 0.1905], ["O", "1a", 0.2997, 0.245, 0.8099], ["O", "1a", 0.3471, 0.9574, 0.4886], ["O", "1a", 0.5825, 0.8775, 0.0127], ["O", "1a", 0.6843, 0.6335, 0.6953], ["O", "1a", 0.7002, 0.6281, 0.3153], ["O", "1a", 0.7793, 0.1039, 0.3131], ["O", "1a", 0.7988, 0.1175, 0.6948], ["O", "1a", 0.8498, 0.4024, 0.0132]], "relaxed_in": "r²SCAN+U (U = 2.5 eV on Fe)", "starting_structure": "a guess, made by putting other elements into a known structure and scaling its cell"}, "ground_state": {"method": "r²SCAN+U", "program": "dft", "energy_above_hull_meV_per_atom": 92}, "notes_on_the_results": {"notes": ["By their coarse meshes of k-points, the list's energies can be several meV off.", "The crystal's relaxation began in space group Pmn2_1 with 20 atoms in the primitive cell, and didn't keep that symmetry.", "The magnetic order is undecided, since the runs disagree on how the lowest states rank. One of them has a net moment of 7.0 μB per formula unit, and the values are for another. Fe spins are opposed in all of the Fe1–Fe2 pairs at 3.68 Å and in none of the Fe3–Fe4 pairs at 3.68 Å. The pairs of Fe spins that O bridges at over 140° are Fe–O–Fe at 3.68 Å (145°) and 3.90 Å (143°), all parallel; Fe–O–Fe at 3.75 Å (147 to 148°), 3/4 opposed; and Fe–O–Fe at 3.83 Å (142 to 143°), all opposed.", "This is the lowest state found from 21 collinear starts. The list's distances and energies, per Gd or Fe atom, are from rougher runs with fewer k-points, on the structure relaxed from parallel spins. With the two compared states relaxed and with the full k-points, this state lies 23 meV per Gd or Fe atom below parallel spins. The order that is lowest in the list ends 14.2 meV per Gd or Fe atom above this one. The list leaves out further states, from −5.4 up.", "This order ends lower than in the list, after a relaxation that strains the crystal by up to 1.9% and shifts atoms by up to 0.11 Å.", "The electrons with a U may settle in several states, and this is the lowest that a search found in this cell."]}}